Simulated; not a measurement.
{"formula": "Nb2O5", "space_group": "I4/mmm", "property": "Seebeck coefficient against doping and temperature", "of": {"carriers": "electrons"}, "method": {"name": "Boltzmann equation at a constant relaxation time, on HSE06's bands with spin–orbit coupling, as our own script fitted them to its levels and r²SCAN's", "program": "The DFT code and BoltzTraP2 26.3.1", "known_error": "In our only tests with gaps over 1 eV in r²SCAN, on three oxides and TiCoSb, whose gaps reach 2.2 eV, it fell short of all 14 measured coefficients, typically by a third. Our checks add no k-points between the lines that a note describes, so a value can occasionally be off by several times what they show, above all where many bands cross near an edge, as in a supercell."}, "notes": ["Each mass is that of one parabolic band with as many electrons and the same conductivity or Seebeck coefficient.", "The values without an axis are for grains of all orientations side by side.", "While one sign of carrier conducts, the coefficient depends on how the relaxation time changes with energy, and not on its length. The second set of values has scattering in proportion to the density of states, which in doped crystals missed measurements by more, nearly always falling short, and sometimes had the wrong sign.", "The highest power factor is sought among the dopings of 10¹⁷ to 10²¹ per cm³ that give the coefficient the carriers' own sign, and leave the Fermi level within 0.5 eV of the gap.", "Doping only moves the Fermi level in the static crystal's bands, which is crude at 10²¹ per cm³. Phonon drag and polarons are left out, and whether the crystal can be so doped or so heated isn't calculated.", "The remaining notes are on the crystal's structure and ground state.", "A real form can lie above another if it is made at high pressure or temperature. DFT can also misrank two forms, as r²SCAN puts rutile above anatase, and hcp Co above bcc.", "The gap in r²SCAN is typically 20 to 30% too narrow, by our tests."], "caution": "Some of these results are doubtful; see the notes after them.", "values": {"net_doping_per_cm3": [1e+18, 1e+19, 1e+20, 1e+21], "seebeck_coefficient_microvolt_per_K": {"300 K": [-415, -223, -72, null], "600 K": [-500, -304, -123, null], "900 K": [-547, -350, -161, null]}, "seebeck_coefficient_with_scattering_by_density_of_states_microvolt_per_K": {"300 K": [-368, -178, -42, null], "600 K": [-454, -259, -93, null], "900 K": [-505, -308, -126, null]}, "seebeck_coefficient_by_axis_microvolt_per_K": {"a": {"300 K": [-413, -220, -61, null], "600 K": [-487, -290, -102, null], "900 K": [-524, -326, -132, null]}, "c": {"300 K": [-417, -226, -82, null], "600 K": [-512, -316, -139, null], "900 K": [-564, -367, -179, null]}}, "conductivity_over_relaxation_time_1e18_per_ohm_m_s": {"300 K": [0.052, 0.52, 4.6, null], "600 K": [0.048, 0.47, 4.3, null], "900 K": [0.043, 0.43, 3.9, null]}, "conductivity_over_relaxation_time_by_axis_1e18_per_ohm_m_s": {"a": {"300 K": [0.039, 0.38, 3.2, null], "600 K": [0.033, 0.33, 2.7, null], "900 K": [0.028, 0.27, 2.3, null]}, "c": {"300 K": [0.08, 0.79, 7.4, null], "600 K": [0.076, 0.76, 7.3, null], "900 K": [0.074, 0.73, 7.2, null]}}, "fermi_level_above_the_conduction_band_bottom_eV": {"300 K": [-0.06, 0.01, 0.13, null], "600 K": [-0.18, -0.05, 0.11, null], "900 K": [-0.31, -0.13, 0.08, null]}, "conductivity_mass_in_electron_masses": {"300 K": [0.54, 0.54, 0.61, null], "600 K": [0.59, 0.6, 0.66, null], "900 K": [0.66, 0.66, 0.72, null]}, "seebeck_mass_in_electron_masses": {"300 K": [0.54, 0.54, 0.54, null], "600 K": [0.53, 0.53, 0.5, null], "900 K": [0.5, 0.5, 0.49, null]}, "highest_power_factor_over_relaxation_time_1e10_W_per_m_K2_s": {"300 K": 3.0, "600 K": 6.8, "900 K": 10}, "doping_at_that_power_factor_per_cm3": {"300 K": 3e+19, "600 K": 6e+19, "900 K": 9e+19}, "seebeck_coefficient_at_that_power_factor_microvolt_per_K": {"300 K": -143, "600 K": -159, "900 K": -167}, "gap_of_these_bands_eV": 2.85}, "structure": {"cell": {"a": 20.457, "c": 3.802}, "sites": [["Nb", "8i", 0.1313, 0, 0], ["Nb", "8i", 0.4003, 0, 0], ["Nb", "16l", 0.1351, 0.2662, 0], ["O", "8h", 0.0698, 0.0698, 0], ["O", "8h", 0.2061, 0.2061, 0], ["O", "8j", 0.0665, 0.5, 0], ["O", "8j", 0.3554, 0.5, 0], ["O", "16l", 0.0693, 0.2099, 0], ["O", "16l", 0.0687, 0.3475, 0], ["O", "16l", 0.2104, 0.3513, 0]], "relaxed_in": "r²SCAN", "starting_structure": "a calculated one from the Materials Project"}, "ground_state": {"method": "r²SCAN", "program": "dft", "energy_above_hull_meV_per_atom": 16, "magnetic_order": "none"}, "notes_on_the_results": {"notes": ["The bands are r²SCAN's, corrected by a fit to HSE06's own levels at 33 k-points. Near the edges the fit misses a point that is left out of it by about 5 meV, on average.", "The bands have a gap of 2.85 eV, against a gap of 1.98 eV in r²SCAN with spin–orbit coupling.", "The sums count the calculated bands' states within 1.2 eV of the band edges, with BoltzTraP2's limit on the Fermi function's argument (fd._FD_XMAX) set to 60. For the second set, our script finds the mean squared velocity at each energy in bins of 0.005 meV, on up to eight randomly shifted k-meshes.", "BoltzTraP2 interpolated the bands from 183 k-points that symmetry leaves distinct, and misses further points near the edges by about 1 meV. The crystal's lattice planes lie up to 14.5 Å apart, so each k-point near a band edge was put on a line of 16 across the zone, at right angles to those planes. As a check, the sums were repeated with lines of half as many, with other random shifts. That changes the given tables of Seebeck coefficients and conductivities by 1% or less, with a coefficient's size taken as at least 86 μV/K and at most 500.", "A null Seebeck coefficient at one doping is where the Fermi level would lie over 0.5 eV beyond the gap, which wasn't calculated.", "The remaining notes are on the crystal's structure and ground state.", "The crystal lies 16 meV per atom above another structure of this formula, a measured one (COD 1528678) in space group C2/c."]}, "run_times": {"this_property": ["r²SCAN+SOC single point with band energies, 5 runs (56 atoms, 12 k-points): from 38 s (bands at 3 k-points) to 2.0 min (bands at 25 k-points) on 16 vCPUs (AMD EPYC), summing to 6.3 min.", "Gaussian-process model of a hybrid's correction to the bands, 3 runs: 1 to 2 s each on 4 vCPUs (AMD EPYC), summing to 5 s.", "HSE06+SOC single point with band energies, 5 runs (56 atoms, 5 k-points, bands at 6 k-points, light settings): 4.6 to 5.4 min each on 32 vCPUs (Intel Xeon), summing to 25 min.", "r²SCAN+SOC single point with band energies, 5 runs (56 atoms, 12 k-points): from 2.2 min to 5.0 min (both of those: bands at 30 k-points) on 16 vCPUs (Intel Xeon), summing to 17 min.", "BoltzTraP2, band interpolation and Boltzmann transport, 2 runs (56 atoms, 26 bands): 12 s (92 irreducible k-points) and 13 s (183 irreducible k-points) on 4 vCPUs (AMD EPYC).", "Together these used 19 vCPU-hours."]}}